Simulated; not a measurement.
{"formula": "Zr3MnRh2", "space_group": "Cmmm", "property": "orbital make-up of the electronic states", "method": {"name": "r²SCAN, with Löwdin's projections of the states", "program": "our DFT code", "known_error": "In our tests on 61 crystals, our DFT code and VASP agreed within 0.05 eV on a centre and 1 point on a share nine times in ten, but another choice of orbitals often changes a share by 10 to 60% of itself, and typically moves a centre by 0.1 eV, or by 0.3 for an early metal's d and 0.7 for a metal's p."}, "notes": ["Our DFT code projects the states on free atoms' orbitals, made orthogonal by Löwdin's method, and our own script averages over energy, so counts and shares are approximate.", "A shell's centre is the mean energy of the middle 80% of its filled states, over all its element's atoms, and its marks are the means around their 10% and 90% points. Its count includes its share of the bonds, so a formally empty shell has one too.", "Energies are from the Fermi level, and states are counted down to −12 eV, or −17 for Zr 4d. A shell may have gaps between its marks, so its centre is a mean and needn't be a level. Weight in a distant band can pull a mark far out, and the centre too.", "Densities of states are of both spins, and are converged to about 5%, except beside narrow peaks and in dips. Those at the Fermi level are averaged over about 0.1 eV, so beside a steep edge they take in its tail.", "The rest of the states lies in shells that aren't named, such as most elements' outer s, or in no orbital, as between the atoms. Most metals' empty p shells aren't projected on, so their neighbours' counts and shares take in part of that weight.", "The remaining notes are on the crystal's structure and ground state.", "r²SCAN can give a metal moments that are too large, or that the real one lacks, and can choose the wrong order."], "structure": {"cell": {"a": 4.598, "b": 13.97, "c": 6.666}, "sites": [["Zr", "4k", 0, 0, 0.2496], ["Zr", "8n", 0, 0.3347, 0.2537], ["Mn", "4i", 0, 0.1792, 0], ["Rh", "2b", 0.5, 0, 0], ["Rh", "2c", 0.5, 0, 0.5], ["Rh", "4j", 0, 0.1644, 0.5]], "relaxed_in": "r²SCAN", "starting_structure": "a calculated one from the Alexandria database"}, "values": {"filled_shells": {"Zr 4d": {"electrons_per_atom": 3.0, "centre_eV": -2.59, "lower_mark_eV": -4.4, "upper_mark_eV": -0.4}, "Mn 3d": {"electrons_per_atom": 5.7, "centre_eV": -2.52, "lower_mark_eV": -3.8, "upper_mark_eV": -0.7}, "Rh 4d": {"electrons_per_atom": 8.3, "centre_eV": -3.21, "lower_mark_eV": -4.4, "upper_mark_eV": -1.6}}, "states_at_the_fermi_level_per_eV_per_atom": 0.85, "mean_states_per_eV_per_atom_in_ranges_from_the_fermi_level": {"−1.5 to 0 eV": 0.68, "−0.3 to 0 eV": 0.81, "0 to 0.3 eV": 0.83, "0 to 1.5 eV": 1.14}, "shares_at_the_fermi_level_percent": {"Zr 4d": 48, "Rh 4d": 21, "Mn 3d": 16, "the rest": 15}, "states_at_the_fermi_level_per_eV_per_atom_of_its_element": {"Zr 4d": 0.82, "Mn 3d": 0.81, "Rh 4d": 0.53}}, "ground_state": {"method": "r²SCAN", "program": "our DFT code", "energy_above_hull_meV_per_atom": 72, "magnetic_order": "ferromagnetic"}, "notes_on_the_results": {"notes": ["Within 1.5 eV of the Fermi level the density of states, per eV and atom and averaged over about 0.1 eV, is highest (1.35) at +1.20 eV. Within 1.5 eV of the Fermi level it is lowest (0.54) at −0.95 eV."]}, "run_times": {"this_property": ["Our DFT code, r²SCAN single point with density of states (12 atoms, 384 k-points, 2,250-point k-mesh for the density of states, spin-polarised): 2.1 min on 16 vCPUs (AMD EPYC)."]}}